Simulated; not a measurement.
{"formula": "CsUBr5", "space_group": "C2/c", "property": "Bader charges", "method": {"name": "r²SCAN+U (U = 1 eV on uranium), with Bader's analysis of the density", "program": "our DFT code", "known_error": "In our tests on over 100 crystals, our DFT code's and VASP's mean charges of an element differed by 0.01 e in the median, and by about 0.3 e at most, in perchlorates, where our DFT code's match a calculation with all the electrons."}, "notes": ["Sites are numbered by element in the order of the structure's list, and are given only where an element's atoms differ by 0.05 e or more.", "A Bader charge is not an oxidation state: in a salt it's usually smaller, and in an alloy it also counts how the atoms share the space.", "Our own script averages the atoms' charges, and gives any maximum of the density on a bond between two like atoms of a non-metal or metalloid to those atoms.", "The values leave out spin–orbit coupling.", "The remaining notes are on the crystal's structure and ground state.", "The ground state's moments on uranium are the spins alone, without the orbital moments that spin–orbit coupling brings. The real moments on uranium, and their order, may be quite different, or they may vanish.", "In our tests on UO₂, CeO₂ and CeF₃, the gap in r²SCAN+U was about 1 to 3 eV too narrow (against the measured gaps in Chen and Kaltsoyannis, J. Phys. Chem. C 126, 11426, 2022; Lukens et al., Chemical Science, 2023; and Itoh et al., Journal of Luminescence, 2009).", "With spin–orbit coupling a gap in r²SCAN+U is usually too narrow, so it needn't be nearer the real one than the gap without.", "r²SCAN+U can choose the wrong magnetic order, or give one to a crystal that really has none."], "caution": "The crystal's structure or ground state is in some doubt; see the notes after the results.", "structure": {"cell": {"a": 13.325, "b": 7.971, "c": 11.728, "beta": 114.38}, "sites": [["Cs", "4e", 0, 0.5012, 0.25], ["U", "4a", 0, 0, 0], ["Br", "4e", 0, 0.0264, 0.25], ["Br", "8f", 0.1301, 0.2821, 0.0528], ["Br", "8f", 0.1779, 0.2057, 0.603]], "relaxed_in": "r²SCAN+U (U = 1 eV on uranium)", "starting_structure": "a calculated one from the Alexandria database"}, "values": {"mean_charges_e": {"Cs": 0.89, "U": 2.24, "Br": -0.63}, "charges_of_unlike_sites_e": {"Br1": -0.68, "Br2": -0.62, "Br3": -0.6}, "mean_basin_volumes_Å3": {"Cs": 42.3, "U": 20.4, "Br": 42.8}}, "ground_state": {"method": "r²SCAN+U", "program": "our DFT code", "energy_above_hull_meV_per_atom": 39, "magnetic_order": "antiferromagnetic", "kind_of_order_is_decided_in_this_method": false}, "notes_on_the_results": {"notes": ["The basins leave out 2% of the cell, where the density is under 0.001 electrons per bohr³.", "The remaining notes are on the crystal's structure and ground state.", "The crystal's relaxation moved far from the starting structure.", "The magnetic order is undecided, since the lowest states are too close to rank with confidence.", "The gap depends on the order: in r²SCAN+U and on the same k-points, another state, with a net moment of 2.0 μB per formula unit, has a gap that is 0.10 eV narrower."]}, "run_times": {"this_property": ["Our DFT code, r²SCAN+U single point with Bader charges (14 atoms, 75 k-points, spin-polarised): 1.7 min on 16 vCPUs (Intel Xeon)."]}}